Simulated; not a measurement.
{"formula": "BaCeAgSeS2", "space_group": "Cmcm", "property": "Bader charges", "method": {"name": "r²SCAN+rVV10, with Bader's analysis of the density", "program": "our DFT code", "known_error": "In our tests on over 100 crystals, our DFT code's and VASP's mean charges of an element differed by 0.01 e in the median, and by about 0.3 e at most, in perchlorates, where our DFT code's match a calculation with all the electrons."}, "notes": ["A Bader charge is not an oxidation state: in a salt it's usually smaller, and in an alloy it also counts how the atoms share the space.", "Our own script averages the atoms' charges, and gives any maximum of the density on a bond between two like atoms of a non-metal or metalloid to those atoms.", "The remaining notes are on the crystal's structure and ground state.", "r²SCAN leaves the 4f electron of trivalent Ce at the Fermi level, which can make an insulator a metal. A partly filled 4f shell has several states in r²SCAN, and a calculation can end in one that is up to 0.1 eV per atom above the lowest.", "Beside the open 4f shell of trivalent Ce, Eu or Yb, the gap in r²SCAN+rVV10 usually opens at the 4f levels, and was 4 to 8 times too narrow in our tests on five oxides.", "r²SCAN+rVV10 can choose the wrong magnetic order, or give one to a crystal that really has none."], "caution": "The crystal's structure or ground state is in some doubt; see the notes after the results.", "values": {"mean_charges_e": {"Ag": 0.17, "Ba": 1.49, "Ce": 1.83, "Se": -1.08, "S": -1.21}, "mean_basin_volumes_Å3": {"Ag": 19.9, "Ba": 27.2, "Ce": 20.3, "Se": 30.5, "S": 31.4}}, "structure": {"cell": {"a": 4.243, "b": 13.901, "c": 10.892}, "sites": [["Ag", "4c", 0, 0.4722, 0.25], ["Ba", "4c", 0, 0.7587, 0.25], ["Ce", "4a", 0, 0, 0], ["Se", "4c", 0, 0.0864, 0.25], ["S", "8f", 0, 0.3666, 0.0623]], "relaxed_in": "r²SCAN+rVV10", "starting_structure": "a calculated one from the Open Quantum Materials Database"}, "ground_state": {"method": "r²SCAN+rVV10", "program": "our DFT code", "energy_above_hull_meV_per_atom": 12, "magnetic_order": "antiferromagnetic", "kind_of_order_is_decided_in_this_method": false}, "notes_on_the_results": {"notes": ["The remaining notes are on the crystal's structure and ground state.", "The magnetic order is undecided, since the states that were compared may fill their orbitals differently."]}, "run_times": {"this_property": ["Our DFT code, r²SCAN+rVV10 single point with Bader charges (12 atoms, 144 k-points, spin-polarised): 3.2 min on 16 vCPUs (Intel Xeon)."]}}